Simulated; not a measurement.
{"formula": "Cu8Se3S3", "space_group": "R-3m", "property": "optical response and colour of a metal", "method": {"name": "r²SCAN", "program": "dft", "known_error": "In our tests on 21 metals, its reflectance near 633 nm missed the measured one by 4 percentage points in the median, but by 19 to 28 in copper, TiN and AuAl₂, and in an earlier test by 38 in VN."}, "notes": ["The spectrum is that of independent particles, without local fields or spin–orbit coupling. The free electrons' damping isn't calculated, but taken as 0.1 eV. The transitions between bands are smeared by 0.1 eV, and their lifetimes, which would smooth peaks and dips, are left out.", "A reflectance is a flat surface's at normal incidence, and the colour is that of its mirror reflection in daylight. They and ε are means over polarisations. The film is free-standing and has that mean ε, and the sunlight is AM1.5G. The sphere is far smaller than the wavelength, and a value for a range is a mean over photon energy. The dip is the lowest clear local minimum from 390 to 750 nm, and its place is only rough.", "r²SCAN puts the filled d bands of Cu too high, so any transitions from them begin too low, in a true metal by some tenths of an eV.", "The lowest plasmon is taken as the first energy at which ε₁ rises through zero with an ε₂ under 2, or under 5 if that zero is sharp. The strongest peak of energy loss can lie far higher."], "structure": {"cell": {"a": 6.976, "c": 17.342}, "sites": [["Cu", "6c", 0, 0, 0.2475], ["Cu", "18h", 0.1564, 0.8436, 0.0782], ["Se", "9d", 0.5, 0, 0.5], ["S", "3a", 0, 0, 0], ["S", "6c", 0, 0, 0.3757]], "relaxed_in": "r²SCAN", "starting_structure": "a calculated one from the Alexandria database"}, "values": {"unscreened_plasma_energy_of_free_electrons_eV": 2.02, "polarisation_of_plasmon_and_onset": "none, as they are those of the mean ε", "lowest_plasmon_eV": 1.85, "interband_onset_eV": null, "width_of_clear_window_above_plasmon_eV": 0.0, "reflectance_percent": {"450 nm": 26, "550 nm": 17, "633 nm": 6, "650 nm": 10}, "permittivity_at_633_nm": {"ε1": 1.5, "ε2": 1.1}, "dip_in_reflectance": {"wavelength_nm": 630, "reflectance_percent": 6}, "interband_ε2": {"0.5 eV": 51, "0.75 eV": 67, "1 eV": 29, "1.25 eV": 13, "1.5 eV": 2.6, "2 eV": 1.1, "3 eV": 5.0, "5 eV": 8.6}, "colour_CIELAB": {"L*": 47, "a*": -12, "b*": -17, "C*": 21}, "sunlight_absorbed_by_an_opaque_piece_percent": 52, "daylight_through_a_10_nm_film_percent": 76, "width_of_hyperbolic_range_eV": 0.0, "absorption_of_a_small_sphere_in_water_um2_per_um3": {"400 to 700 nm": 13, "700 to 1350 nm": 22}, "mean_interband_ε2_from_800_to_2500_nm": 34}, "ground_state": {"method": "r²SCAN", "program": "dft", "energy_above_hull_meV_per_atom": 75, "magnetic_order": "none"}, "notes_on_the_results": {"notes": ["The mean ε₁ first rises through zero at 0.26 eV, but with an ε₂ of 25 that is too damped to count as a plasmon. The lowest zero that is sharp, or has little loss, is the plasmon at 1.85 eV. By axis, the lowest plasmons are: 1.89 eV (a zero at 0.25 eV is too damped) across c and 1.78 eV (a zero at 0.27 eV is too damped) along c.", "Up to 8 eV, the mean ε₂ of the transitions between bands has local peaks of 67 at 0.7 eV, 5.6 at 2.8 eV and 9.6 at 4.4 eV. It is already over 1 at 0.3 eV, the lowest energy that is looked at, so no onset is given. It is over 1 at the plasmon, so no clear window, in which it would stay under 1, opens there.", "Between 0.5 and 5 eV, a small sphere of it in water absorbs with its most prominent peak at 1.69 eV, where its cross-section for each volume is 91 μm² per μm³ and ε is −3.6 + 1.6i for the polarisation that absorbs most. The sphere's plasmon needs ε₁ near −3.5 and a small ε₂.", "From 5.27 eV to 5.87 eV, ε₁ is negative for one polarisation and positive for another, and that is the widest of several such stretches. But to count as hyperbolic it has to be larger in size than ε₂ in both, and no such range is 0.05 eV wide. Within that stretch it comes nearest at 5.43 eV, where ε is 0.88 + 6.8i across c and −1.1 + 8.3i along c."]}, "run_times": {"this_property": ["r²SCAN single point with independent-particle optics (14 atoms, 320 k-points, 182 bands, k·p interpolation between the k-points): 3.2 min on 4 vCPUs (Intel Xeon)."]}}